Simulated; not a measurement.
{"formula": "Y3NiRu", "space_group": "Pmmn", "property": "Bader charges", "method": {"name": "r²SCAN, with Bader's analysis of the density", "program": "our DFT code", "known_error": "In our tests on over 100 crystals, our DFT code's and VASP's mean charges of an element differed by 0.01 e in the median, and by about 0.3 e at most, in perchlorates, where our DFT code's match a calculation with all the electrons."}, "notes": ["Sites are numbered by element in the order of the structure's list, and are given only where an element's atoms differ by 0.05 e or more.", "A Bader charge is not an oxidation state: in a salt it's usually smaller, and in an alloy it also counts how the atoms share the space.", "Our own script averages the atoms' charges, and gives any maximum of the density on a bond between two like atoms of a non-metal or metalloid to those atoms.", "Electrons between the atoms, as in an electride, count as an atom's unless the density has a maximum there."], "values": {"mean_charges_e": {"Y": 1.36, "Ni": -1.73, "Ru": -2.34}, "charges_of_unlike_sites_e": {"Y1": 1.14, "Y2": 1.46}, "mean_basin_volumes_Å3": {"Y": 18.3, "Ni": 26.8, "Ru": 32.3}}, "structure": {"origin_choice": 2, "cell": {"a": 4.156, "b": 9.003, "c": 6.093}, "sites": [["Y", "2a", 0.25, 0.25, 0.2483], ["Y", "4e", 0.25, 0.0543, 0.7413], ["Ni", "2b", 0.25, 0.75, 0.0425], ["Ru", "2b", 0.25, 0.75, 0.4435]], "relaxed_in": "r²SCAN", "starting_structure": "a calculated one from the Alexandria database"}, "ground_state": {"method": "r²SCAN", "program": "our DFT code", "energy_above_hull_meV_per_atom": 70, "magnetic_order": "none"}, "run_times": {"this_property": ["Our DFT code, r²SCAN single point with Bader charges (10 atoms, 384 k-points): 24 s on 4 vCPUs (AMD EPYC)."]}}